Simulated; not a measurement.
{"formula": "ScFe3Ge2", "space_group": "P6_3/mmc", "property": "magnetic ground state among collinear orders", "method": {"name": "r²SCAN", "program": "dft", "known_error": "On metals of V to Ni other than oxides and halides in our tests, it told rightly whether a magnet has a net moment or is an antiferromagnet in 82 of 96, made strong magnets' net moments 14% too large on average, and gave moments to 13 of 22 that have no magnetic order. Its competing phases and elements may have used any of our builds. Put on one zero, their energies agreed within 0.13 meV per atom in nine of ten, but about one magnetic run in fifty ended in another state."}, "notes": ["The moments are spins alone, and a site's is that within a sphere whose radius is about 0.4 of its atom's shortest bond.", "A label such as Fe1 counts that element's sites, in the structure's order.", "Moments that are too large can reverse the polarisation's sign, as they do in iron.", "r²SCAN puts the magnetic metals Cr, Fe and Co too low in energy beside many of their compounds, so one that has been made can seem unstable, most of all where that element is among its competing phases.", "In our tests r²SCAN made most magnetic metals' net moments too large, a few by over half. A weak moment can be several times too large, and even a large one may not be real."], "caution": "Some of these results are doubtful; see the notes after them.", "values": {"magnetic_order": "ferromagnetic", "kind_of_order_is_decided_in_this_method": false, "net_moment_μB_per_formula_unit": 6.63, "magnetisation_T": 0.87, "site_moments_μB": {"Sc": -0.21, "Fe1": 2.79, "Fe2": 2.21, "Ge": -0.05}, "spin_polarisation_at_fermi_level_percent": -27, "list_of_orders": [{"order": "parallel spins", "energy_meV_per_magnetic_atom": 0}, {"order": "spins opposed in none of the Fe1–Fe2 pairs at 2.48 Å, none of the Fe2–Fe2 pairs at 2.95 Å and all at 4.55 Å", "energy_meV_per_magnetic_atom": 2.4}, {"order": "spins opposed in 1/3 of the Fe1–Fe2 pairs at 2.48 Å, 1/3 of the Fe2–Fe2 pairs at 2.95 Å and none at 4.55 Å", "energy_meV_per_magnetic_atom": 38}, {"order": "spins opposed in all of the Fe1–Fe2 pairs at 2.48 Å, none of the Fe2–Fe2 pairs at 2.95 Å and none at 4.55 Å", "energy_meV_per_magnetic_atom": 364}]}, "structure": {"cell": {"a": 3.993, "c": 12.822}, "sites": [["Sc", "2b", 0, 0, 0.25], ["Fe", "2a", 0, 0, 0], ["Fe", "4f", "1/3", "2/3", 0.072], ["Ge", "4f", "1/3", "2/3", 0.6217]], "relaxed_in": "r²SCAN", "starting_structure": "a calculated one from the Alexandria database"}, "ground_state": {"method": "r²SCAN", "program": "dft", "energy_above_hull_meV_per_atom": 42}, "notes_on_the_results": {"notes": ["By their coarse meshes of k-points, the list's energies can be several meV off.", "The polarisation is averaged over about 0.1 eV, and is negative since it favours the minority spin.", "The magnetic order is undecided, since the lowest states are too close to rank with confidence. One of them has opposed spins and no net moment, and the values are for another.", "This is the lowest state found from 26 collinear starts. The list's distances and energies, per Fe, are from rougher runs with fewer k-points, on the structure relaxed from parallel spins. With the two compared states relaxed and with the full k-points, the best other state lies within 0.1 meV per Fe of it. The list leaves out further states, from +64 up."]}}